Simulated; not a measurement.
{"formula": "Rb2Y2NpSe6", "space_group": "C2/m", "property": "altermagnetism and spin splitting", "method": {"name": "r²SCAN+rVV10", "program": "dft", "known_error": "Its classing of a given order agreed with a second analysis for all 137 antiferromagnets in our tests, so it is as sure as the calculated order and structure."}, "notes": ["These values belong to the calculated collinear order, which may well not be the real one, and another order would have others.", "The values leave out spin–orbit coupling.", "The remaining notes are on the crystal's structure and ground state.", "A partly filled 5f shell has several states in r²SCAN, and a calculation can end in one that is up to 0.1 eV per atom above the lowest, with another gap and another ranking of the magnetic orders.", "The moments on neptunium are the spins alone, without the orbital moment, which opposes the spin and is usually as large or larger. The real moments on neptunium, and their order, may be quite different, or they may vanish.", "r²SCAN puts the filled 5f levels of neptunium too high and the empty ones too low, so the real gap may be much wider than r²SCAN's.", "With spin–orbit coupling a gap in r²SCAN+rVV10 is usually too narrow, so it needn't be nearer the real one than the gap without.", "r²SCAN+rVV10 can choose the wrong magnetic order, or give one to a crystal that really has none."], "caution": "The crystal's structure or ground state is in some doubt; see the notes after the results.", "values": {"is_altermagnet": false, "largest_spin_moment_within_a_sphere_μB": 3.05}, "structure": {"cell": {"a": 7.185, "b": 12.439, "c": 8.402, "beta": 106.81}, "sites": [["Rb", "4g", 0, 0.1686, 0], ["Y", "4h", 0, 0.3334, 0.5], ["Np", "2c", 0, 0, 0.5], ["Se", "4i", 0.2638, 0, 0.306], ["Se", "8j", 0.2305, 0.1645, 0.6943]], "relaxed_in": "r²SCAN+rVV10", "starting_structure": "a calculated one from the Alexandria database"}, "ground_state": {"method": "r²SCAN+rVV10", "program": "dft", "energy_above_hull_meV_per_atom": 11, "magnetic_order": "antiferromagnetic"}, "notes_on_the_results": {"notes": ["In the calculated order, spins are opposed in 2/3 of the Np–Np pairs at 7.18 Å and in all at 8.40 Å. The real crystal's pattern can be another.", "It isn't an altermagnet, since a translation takes one spin's atoms to the other's, which makes the two spins' bands the same at every k-point. None of the orders that were searched is one.", "The remaining notes are on the crystal's structure and ground state.", "The spins lie 7.2 Å or more apart and hardly couple, so they would be paramagnetic at all but the lowest temperatures.", "The ground state's band edges weren't searched for again with spin–orbit coupling, so its gap with that may be too wide."]}}